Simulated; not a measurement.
{"series": "A free film of wurtzite (P6₃mc) AlN with (0001) faces, 6 layers of cations thick, in a 2×2 cell, at its crystal's own lattice, with n × (F⁻ added on the polarisation's positive face and H⁺ added on its negative one) in the cell", "what_changes": "the number n", "about": "These values are gathered from the members' own records, and the series may have further members that aren't given here. A pair of members is compared in the methods that have both. The methods disagree on it if two put it in opposite orders, each by more than any stated margin, and it's otherwise too close to tell if one is within that margin. Signs are counted likewise. A percentage is null where the mean size is within the margin. Agreement between methods doesn't show that they're right.", "quantities": [{"quantity": "the film's energy over the compound's usual crystal, against free HF at 0 K, in meV per cation", "methods_and_checks": ["Single points, in VASP unless another code is named, on r²SCAN+rVV10 structures that the learned potential PET-MAD searched, at 0 K with static nuclei. One-shot HSE06 is HSE06's energy and levels on r²SCAN+rVV10's orbitals, without self-consistency. It hasn't been checked against measurements. A search with twice the effort, from another seed, found a lower form, by over 0.02 J/m², in 3 of 34 films with an ending or moved ions that keep their phase. The largest gain was 0.09 J/m², or 8% of their mean surface energy. The records give the forms so found, but a film with no such start may have missed as much."], "members": [{"member": "n = 1", "note": "It has left its phase, as it was cut. The bare film that its change counts from is only metastable, 0.69 J/m² over one that has left the phase, in r²SCAN+rVV10.", "r²SCAN+rVV10": 304.1, "r²SCAN": 268.9, "PBEsol": 275.5, "LDA": 284.6, "one-shot HSE06": 261.5, "HSE06": 260.8}, {"member": "n = 2", "note": "Its faces have over 11 μC/cm² of uncancelled charge. The bare film that its change counts from is only metastable, 0.69 J/m² over one that has left the phase, in r²SCAN+rVV10.", "r²SCAN+rVV10": 163.5, "r²SCAN": 136.6, "PBEsol": 143.2, "LDA": 135.8, "one-shot HSE06": 135.8, "HSE06": 134.8}, {"member": "n = 3", "note": "The bare film that its change counts from is only metastable, 0.69 J/m² over one that has left the phase, in r²SCAN+rVV10.", "r²SCAN+rVV10": 5.7, "r²SCAN": -18.0, "PBEsol": -4.7, "LDA": -15.0, "one-shot HSE06": -6.5, "HSE06": -7.2}, {"member": "n = 4", "note": "Its faces have over 11 μC/cm² of uncancelled charge. The gap of the film is closed in r²SCAN+rVV10, so electrons may have moved between its faces or into empty states. Its k-mesh is then too coarse, so its energies and the vacuum's step are unsure, and no band edge is given. The bare film that its change counts from is only metastable, 0.69 J/m² over one that has left the phase, in r²SCAN+rVV10.", "r²SCAN+rVV10": 29.2, "r²SCAN": 13.2, "PBEsol": 13.7, "LDA": -10.2}], "agreement": {"margin": 3.0, "all methods": {"on_each_member's_sign": {"agree": 2, "disagree": 2}, "on_each_pair's_order": {"agree": 6, "disagree": 0}}, "r²SCAN against r²SCAN+rVV10": {"on_each_member's_sign": {"agree": 3, "disagree": 1}, "on_each_pair's_order": {"agree": 6, "disagree": 0}, "mean_difference": -25.5, "mean_absolute_difference_as_percent_of_the_mean_size": 20.3, "mean_absolute_difference_in_changes_between_members_as_percent_of_their_mean_size": 5.9}, "PBEsol against r²SCAN+rVV10": {"on_each_member's_sign": {"agree": 3, "disagree": 1}, "on_each_pair's_order": {"agree": 6, "disagree": 0}, "mean_difference": -18.7, "mean_absolute_difference_as_percent_of_the_mean_size": 14.9, "mean_absolute_difference_in_changes_between_members_as_percent_of_their_mean_size": 5.8}, "LDA against r²SCAN+rVV10": {"on_each_member's_sign": {"agree": 2, "disagree": 2}, "on_each_pair's_order": {"agree": 6, "disagree": 0}, "mean_difference": -26.8, "mean_absolute_difference_as_percent_of_the_mean_size": 21.4, "mean_absolute_difference_in_changes_between_members_as_percent_of_their_mean_size": 6.5}, "one-shot HSE06 against r²SCAN+rVV10": {"on_each_member's_sign": {"agree": 2, "disagree": 1}, "on_each_pair's_order": {"agree": 3, "disagree": 0}, "mean_difference": -27.5, "mean_absolute_difference_as_percent_of_the_mean_size": 17.4, "mean_absolute_difference_in_changes_between_members_as_percent_of_their_mean_size": 10.2}, "HSE06 against r²SCAN+rVV10": {"on_each_member's_sign": {"agree": 2, "disagree": 1}, "on_each_pair's_order": {"agree": 3, "disagree": 0}, "mean_difference": -28.3, "mean_absolute_difference_as_percent_of_the_mean_size": 17.9, "mean_absolute_difference_in_changes_between_members_as_percent_of_their_mean_size": 10.2}}}, {"quantity": "the film's gap, in eV", "methods_and_checks": ["Single points, in VASP unless another code is named, on r²SCAN+rVV10 structures that the learned potential PET-MAD searched, at 0 K with static nuclei. One-shot HSE06 is HSE06's energy and levels on r²SCAN+rVV10's orbitals, without self-consistency. The crystals' ionisation energies in HSE06, one-shot or self-consistent, against 9 from photoemission on oxides and GaN: 7% off on average (our mark is 10%), and 3 are too large in size; the changes between them are 71% off (mark 50%), and 24 of 27 go the right way. This missed our marks. A search with twice the effort, from another seed, found a lower form, by over 0.02 J/m², in 3 of 34 films with an ending or moved ions that keep their phase. The largest gain was 0.09 J/m², or 8% of their mean surface energy. The records give the forms so found, but a film with no such start may have missed as much. With hydrogen on the faces, the levels depend on which of several nearly tied arrangements is lowest. In 33 of our first 94 watered films with several forms, those within 0.1 eV of each other differed by over 0.5 eV in the vacuum's step, and by up to 1.9 eV, or 30% of an ionisation energy. One-shot gaps are wider than self-consistent ones by 10% in TiO2, 32% in CeO2, and within 5% of them in our other compounds that had both."], "members": [{"member": "n = 1", "note": "It has left its phase, as it was cut. The bare film that its change counts from is only metastable, 0.69 J/m² over one that has left the phase, in r²SCAN+rVV10.", "r²SCAN+rVV10": 1.92, "one-shot HSE06": 2.64, "HSE06": 2.62}, {"member": "n = 2", "note": "Its faces have over 11 μC/cm² of uncancelled charge. The bare film that its change counts from is only metastable, 0.69 J/m² over one that has left the phase, in r²SCAN+rVV10.", "r²SCAN+rVV10": 1.08, "one-shot HSE06": 1.86, "HSE06": 1.79}, {"member": "n = 3", "note": "The bare film that its change counts from is only metastable, 0.69 J/m² over one that has left the phase, in r²SCAN+rVV10.", "r²SCAN+rVV10": 3.12, "one-shot HSE06": 3.73, "HSE06": 3.65}, {"member": "n = 4", "note": "Its faces have over 11 μC/cm² of uncancelled charge. The gap of the film is closed in r²SCAN+rVV10, so electrons may have moved between its faces or into empty states. Its k-mesh is then too coarse, so its energies and the vacuum's step are unsure, and no band edge is given. The bare film that its change counts from is only metastable, 0.69 J/m² over one that has left the phase, in r²SCAN+rVV10."}], "agreement": {"margin": 0.05, "all methods": {"on_each_member's_sign": {"agree": 3, "disagree": 0}, "on_each_pair's_order": {"agree": 3, "disagree": 0}}, "one-shot HSE06 against r²SCAN+rVV10": {"on_each_member's_sign": {"agree": 3, "disagree": 0}, "on_each_pair's_order": {"agree": 3, "disagree": 0}, "mean_difference": 0.703, "mean_absolute_difference_as_percent_of_the_mean_size": 34.5, "mean_absolute_difference_in_changes_between_members_as_percent_of_their_mean_size": 8.3}, "HSE06 against r²SCAN+rVV10": {"on_each_member's_sign": {"agree": 3, "disagree": 0}, "on_each_pair's_order": {"agree": 3, "disagree": 0}, "mean_difference": 0.647, "mean_absolute_difference_as_percent_of_the_mean_size": 31.7, "mean_absolute_difference_in_changes_between_members_as_percent_of_their_mean_size": 8.8}}}, {"quantity": "the energy of the change from the bare film, against free HF at 0 K, in eV for each pair of charges", "methods_and_checks": ["Single points, in VASP unless another code is named, on r²SCAN+rVV10 structures that the learned potential PET-MAD searched, at 0 K with static nuclei. One-shot HSE06 is HSE06's energy and levels on r²SCAN+rVV10's orbitals, without self-consistency. It hasn't been checked against measurements. A search with twice the effort, from another seed, found a lower form, by over 0.02 J/m², in 3 of 34 films with an ending or moved ions that keep their phase. The largest gain was 0.09 J/m², or 8% of their mean surface energy. The records give the forms so found, but a film with no such start may have missed as much."], "members": [{"member": "n = 1", "note": "It has left its phase, as it was cut. The bare film that its change counts from is only metastable, 0.69 J/m² over one that has left the phase, in r²SCAN+rVV10.", "r²SCAN+rVV10": -9.352, "r²SCAN": -9.484, "PBEsol": -8.413, "LDA": -8.607}, {"member": "n = 2", "note": "Its faces have over 11 μC/cm² of uncancelled charge. The bare film that its change counts from is only metastable, 0.69 J/m² over one that has left the phase, in r²SCAN+rVV10.", "r²SCAN+rVV10": -6.363, "r²SCAN": -6.329, "PBEsol": -5.794, "LDA": -6.088}, {"member": "n = 3", "note": "The bare film that its change counts from is only metastable, 0.69 J/m² over one that has left the phase, in r²SCAN+rVV10.", "r²SCAN+rVV10": -5.505, "r²SCAN": -5.457, "PBEsol": -5.046, "LDA": -5.265}, {"member": "n = 4", "note": "Its faces have over 11 μC/cm² of uncancelled charge. The gap of the film is closed in r²SCAN+rVV10, so electrons may have moved between its faces or into empty states. Its k-mesh is then too coarse, so its energies and the vacuum's step are unsure, and no band edge is given. The bare film that its change counts from is only metastable, 0.69 J/m² over one that has left the phase, in r²SCAN+rVV10.", "r²SCAN+rVV10": -3.988, "r²SCAN": -3.905, "PBEsol": -3.674, "LDA": -3.921}], "agreement": {"margin": 0.03, "all methods": {"on_each_member's_sign": {"agree": 4, "disagree": 0}, "on_each_pair's_order": {"agree": 6, "disagree": 0}}, "r²SCAN against r²SCAN+rVV10": {"on_each_member's_sign": {"agree": 4, "disagree": 0}, "on_each_pair's_order": {"agree": 6, "disagree": 0}, "mean_difference": 0.00825, "mean_absolute_difference_as_percent_of_the_mean_size": 1.2, "mean_absolute_difference_in_changes_between_members_as_percent_of_their_mean_size": 3.9}, "PBEsol against r²SCAN+rVV10": {"on_each_member's_sign": {"agree": 4, "disagree": 0}, "on_each_pair's_order": {"agree": 6, "disagree": 0}, "mean_difference": 0.57, "mean_absolute_difference_as_percent_of_the_mean_size": 9.0, "mean_absolute_difference_in_changes_between_members_as_percent_of_their_mean_size": 11.7}, "LDA against r²SCAN+rVV10": {"on_each_member's_sign": {"agree": 4, "disagree": 0}, "on_each_pair's_order": {"agree": 6, "disagree": 0}, "mean_difference": 0.332, "mean_absolute_difference_as_percent_of_the_mean_size": 5.3, "mean_absolute_difference_in_changes_between_members_as_percent_of_their_mean_size": 12.2}}}, {"quantity": "the vacuum's level beside the polarisation's negative face, over that beside its positive one, in eV", "methods_and_checks": ["Single points, in VASP unless another code is named, on r²SCAN+rVV10 structures that the learned potential PET-MAD searched, at 0 K with static nuclei. One-shot HSE06 is HSE06's energy and levels on r²SCAN+rVV10's orbitals, without self-consistency. It hasn't been checked against measurements. A search with twice the effort, from another seed, found a lower form, by over 0.02 J/m², in 3 of 34 films with an ending or moved ions that keep their phase. The largest gain was 0.09 J/m², or 8% of their mean surface energy. The records give the forms so found, but a film with no such start may have missed as much. With hydrogen on the faces, the levels depend on which of several nearly tied arrangements is lowest. In 33 of our first 94 watered films with several forms, those within 0.1 eV of each other differed by over 0.5 eV in the vacuum's step, and by up to 1.9 eV, or 30% of an ionisation energy."], "members": [{"member": "n = 1", "note": "It has left its phase, as it was cut. The bare film that its change counts from is only metastable, 0.69 J/m² over one that has left the phase, in r²SCAN+rVV10.", "r²SCAN+rVV10": 0.15, "r²SCAN": 0.16, "PBEsol": -0.04, "LDA": -0.01}, {"member": "n = 2", "note": "Its faces have over 11 μC/cm² of uncancelled charge. The bare film that its change counts from is only metastable, 0.69 J/m² over one that has left the phase, in r²SCAN+rVV10.", "r²SCAN+rVV10": -0.48, "r²SCAN": -0.48, "PBEsol": -0.75, "LDA": -0.71}, {"member": "n = 3", "note": "The bare film that its change counts from is only metastable, 0.69 J/m² over one that has left the phase, in r²SCAN+rVV10.", "r²SCAN+rVV10": -5.37, "r²SCAN": -5.39, "PBEsol": -5.26, "LDA": -5.31}, {"member": "n = 4", "note": "Its faces have over 11 μC/cm² of uncancelled charge. The gap of the film is closed in r²SCAN+rVV10, so electrons may have moved between its faces or into empty states. Its k-mesh is then too coarse, so its energies and the vacuum's step are unsure, and no band edge is given. The bare film that its change counts from is only metastable, 0.69 J/m² over one that has left the phase, in r²SCAN+rVV10.", "r²SCAN+rVV10": -5.15, "r²SCAN": -5.27, "PBEsol": -5.05, "LDA": -5.19}], "agreement": {"margin": 0.05, "all methods": {"on_each_member's_sign": {"agree": 3, "disagree": 0, "too_close_to_tell": 1}, "on_each_pair's_order": {"agree": 6, "disagree": 0}}, "r²SCAN against r²SCAN+rVV10": {"on_each_member's_sign": {"agree": 4, "disagree": 0}, "on_each_pair's_order": {"agree": 6, "disagree": 0}, "mean_difference": -0.0325, "mean_absolute_difference_as_percent_of_the_mean_size": 1.3, "mean_absolute_difference_in_changes_between_members_as_percent_of_their_mean_size": 1.9}, "PBEsol against r²SCAN+rVV10": {"on_each_member's_sign": {"agree": 3, "disagree": 0, "too_close_to_tell": 1}, "on_each_pair's_order": {"agree": 6, "disagree": 0}, "mean_difference": -0.0625, "mean_absolute_difference_as_percent_of_the_mean_size": 6.0, "mean_absolute_difference_in_changes_between_members_as_percent_of_their_mean_size": 6.7}, "LDA against r²SCAN+rVV10": {"on_each_member's_sign": {"agree": 3, "disagree": 0, "too_close_to_tell": 1}, "on_each_pair's_order": {"agree": 6, "disagree": 0}, "mean_difference": -0.0925, "mean_absolute_difference_as_percent_of_the_mean_size": 4.4, "mean_absolute_difference_in_changes_between_members_as_percent_of_their_mean_size": 4.7}}}, {"quantity": "the polar shift in the film's middle, as a percentage of the crystal's", "methods_and_checks": ["Single points, in VASP unless another code is named, on r²SCAN+rVV10 structures that the learned potential PET-MAD searched, at 0 K with static nuclei. One-shot HSE06 is HSE06's energy and levels on r²SCAN+rVV10's orbitals, without self-consistency. It hasn't been checked against measurements. A search with twice the effort, from another seed, found a lower form, by over 0.02 J/m², in 3 of 34 films with an ending or moved ions that keep their phase. The largest gain was 0.09 J/m², or 8% of their mean surface energy. The records give the forms so found, but a film with no such start may have missed as much. With hydrogen on the faces, the levels depend on which of several nearly tied arrangements is lowest. In 33 of our first 94 watered films with several forms, those within 0.1 eV of each other differed by over 0.5 eV in the vacuum's step, and by up to 1.9 eV, or 30% of an ionisation energy."], "members": [{"member": "n = 1", "note": "It has left its phase, as it was cut. The bare film that its change counts from is only metastable, 0.69 J/m² over one that has left the phase, in r²SCAN+rVV10."}, {"member": "n = 2", "note": "Its faces have over 11 μC/cm² of uncancelled charge. The bare film that its change counts from is only metastable, 0.69 J/m² over one that has left the phase, in r²SCAN+rVV10.", "r²SCAN+rVV10": 78.0}, {"member": "n = 3", "note": "The bare film that its change counts from is only metastable, 0.69 J/m² over one that has left the phase, in r²SCAN+rVV10.", "r²SCAN+rVV10": 105.0}, {"member": "n = 4", "note": "Its faces have over 11 μC/cm² of uncancelled charge. The gap of the film is closed in r²SCAN+rVV10, so electrons may have moved between its faces or into empty states. Its k-mesh is then too coarse, so its energies and the vacuum's step are unsure, and no band edge is given. The bare film that its change counts from is only metastable, 0.69 J/m² over one that has left the phase, in r²SCAN+rVV10.", "r²SCAN+rVV10": 116.0}]}]}